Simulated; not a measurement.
{"property": "binding energies and charge levels of a defect pair", "host": "litharge-type SnO", "formula": "SnO", "space_group": "P4/nmm", "defect": "F on a site of O next to K on a site of Sn", "symbol": "F_O–K_Sn", "method": "The defects' values and the gaps are calculated by DFT, and not measured. The main ones are the hybrid HSE06's, with r²SCAN's beside them where those were obtained. The program is the DFT code, a plane-wave PAW code, at 420 eV, with one mean-value k-point in each supercell. In every functional the cell is held at r²SCAN's lattice, and the host's sites and the distances between them are r²SCAN's. At each charge r²SCAN relaxed many starts in the small cell (sites, bonds made or broken, spins and random moves), and the best of those in the main cell. HSE06 then relaxed the best few at the charges that might be stable, with further starts where a carrier might settle on one atom. Charged cells have Kumagai and Oba's correction (Phys. Rev. B 89, 195205), by our own code, with the static permittivity. Band edges are the perfect crystal's in the same functional, a hybrid's from a coarse mesh plus r²SCAN's change to a fine one, and they aren't shifted to the measured gap. As a check of the size, r²SCAN's lowest structures were relaxed again in the large cell. There is no spin–orbit coupling, dispersion term or vibrational energy. Each run's spin is collinear and fixed. Open shells with no net spin were tried only on dangling bonds in a covalent crystal, or where some moments had turned over by themselves. Holes on separate anions were mostly tried only with parallel spins, so their net spin is undecided.", "known_error": "Against 60 measured levels of pairs, most of them in Si and none a deep one in an oxide, this method's HSE06 missed by 0.09 eV on average and by at most 0.42, so close levels or spins may be in the wrong order, and 14 of the 60 came out metastable or at or beyond a band's edge. Against 18 measured binding energies HSE06 missed by 0.21 eV on average and by at most 0.74, nearly always binding too strongly. Other functionals' values weren't checked against measurements. Levels in wide-gap oxides and nitrides are probably less sure, since they move with the share of exact exchange. The large cell moved about 95% of r²SCAN's levels and bindings by 0.09 eV or less, though it tends to move a layered host's further. Searching 61 defects again, with three times the random moves, found a lower state in HSE06 for 5 of them, by 0.2 to 0.5 eV, and at 7 of 183 stable charges.", "definitions": "The two parts are nearest neighbours of their kinds of site, and an interstitial lies beside its partner or on an atom beside it. A binding energy is the separate parts' energy less the pair's, so it's positive where they attract. At a fixed charge the parts share it in the cheapest way that their counted states allow, which may leave a hole (h⁺) or an electron (e⁻) to the crystal. At a given Fermi level each has its own stable charge, and electrons come and go at that level. A neutral defect is the lowest of its neutral state and its charged ones with their carriers given to the crystal, at the band's edge or self-trapped. Each charge has the lowest sites, shape and spin that were found for it, so a level may join states on unlike sites. Levels are thermodynamic. Stable charges, structures and unlabelled values are HSE06's. A level at or just beyond an edge is of a localised state, and may lie inside the real gap, above all where HSE06's is too narrow. Another functional's values are for the same charges, from its own valence band, and may lie outside its own gap. They're left out where no such state was obtained in it, or its lowest isn't counted. A state isn't counted if a carrier has over 30% of its weight spread on the far half of the atoms, so shallow, hydrogen-like levels are missing, and such a donor or acceptor shows as charged across the gap. Nor is one in which the host breaks down at an extreme charge, by joining its anions with more holes than the parts bring or by further atoms leaving their sites, though most that have a milder charge's shape do count, as do most pairs with v_O at +2. Such states weren't searched in full. A state's energy is its cell's less the perfect cell's, with its electrons exchanged at the valence band's top and no reservoir for its atoms. Its nearest atoms are in Å from its middle. An atom's moment is the spin in its share of the cell, which can be a neighbour's dangling bond's. A small v is a vacancy.", "notes_with_values_in_HSE06_unless_they_name_another_method": [], "band_gap_eV": {"HSE06": 0.61, "r2SCAN": 0.37}, "binding_energies": {"at_fixed_charge": [{"reaction": "F_O(+1) + K_Sn(-1) → F_O–K_Sn(0)", "binding_eV": {"HSE06": 0.56, "r2SCAN": 0.57, "r2SCAN_in_the_large_cell": 0.56}}], "by_fermi_level_in_HSE06": [{"fermi_level": "the valence band's top", "reaction": "F_O(+1) + K_Sn(-1) → F_O–K_Sn(0)", "binding_eV": {"HSE06": 0.56}}, {"fermi_level": "mid-gap", "reaction": "F_O(+1) + K_Sn(-1) → F_O–K_Sn(0)", "binding_eV": {"HSE06": 0.56}}, {"fermi_level": "the conduction band's bottom", "reaction": "F_O(+1) + K_Sn(-1) → F_O–K_Sn(0)", "binding_eV": {"HSE06": 0.56}}], "between_neutral_defects_in_HSE06": {"binding_eV": {"HSE06": 1.18}, "with_their_carriers_in_the_crystal": ["F_O(+1)", "K_Sn(-1)"]}, "further_apart_in_r2SCAN": {"charge": 0, "about": "Some pairings beyond nearest neighbours, on the nearest pair's kinds of site, each relaxed once at its spin, with no search. A negative energy means that it's bound more strongly.", "pairings": [{"sites_apart_Å": 4.24, "energy_above_the_nearest_pair_eV": {"r2SCAN": 0.41}}, {"sites_apart_Å": 4.41, "energy_above_the_nearest_pair_eV": {"r2SCAN": 0.24}}, {"sites_apart_Å": 4.41, "energy_above_the_nearest_pair_eV": {"r2SCAN": 0.25}}, {"sites_apart_Å": 4.41, "energy_above_the_nearest_pair_eV": {"r2SCAN": 0.26}}, {"sites_apart_Å": 4.41, "energy_above_the_nearest_pair_eV": {"r2SCAN": 0.27}}]}}, "stable_charges_in_HSE06": [0], "charge_transition_levels": [], "parts_alone": {"F_O": {"stable_charges_in_HSE06": [1], "charge_transition_levels": []}, "K_Sn": {"stable_charges_in_HSE06": [-1], "charge_transition_levels": []}}, "states": [{"method": "HSE06", "charge": 0, "stable_for_fermi_levels_eV": [0.0, 0.61], "net_spin_μB": 0, "structure": "One F lies on a 4-fold site of O, with 3 Sn at 2.31 to 2.37 Å, 1 K at 2.53 Å and 4 O at 2.61 to 2.84 Å. One K lies 0.33 Å from a 4-fold site of Sn, with 1 F at 2.53 Å and 3 O at 2.59 to 2.65 Å. Those two atoms are 2.53 Å apart.", "energy_eV": {"HSE06": 4247.089}, "of_which_Kumagai_Oba_correction_eV": 0, "nearest_atoms": ["F 0.98 -0.02 0.80", "K -0.98 0.02 -0.80", "Sn 0.90 -2.06 1.88", "Sn 2.93 0.01 -0.47", "Sn 0.92 2.09 1.89", "O -3.01 0.05 0.81", "O 2.82 -1.87 0.68", "O 2.79 1.87 0.67", "O -0.89 2.11 0.81", "O -0.95 -2.08 0.82"]}], "search": {"charges_tried": [-2, -1, 0, 1], "r2SCAN_relaxations_in_the_small_cell": 165, "r2SCAN_relaxations_in_the_main_cell": 13, "HSE06_relaxations": 1}, "host_crystal": {"lattice": "relaxed in r²SCAN", "primitive_cell_Å": ["3.8076 0.0000 0.0000", "0.0000 3.8076 0.0000", "0.0000 0.0000 4.9395"], "atoms_Å": ["Sn 0.9519 0.9519 1.1471", "Sn 2.8557 2.8557 3.7924", "O 2.8557 0.9519 0.0000", "O 0.9519 2.8557 0.0000"], "static_permittivity_in_r2SCAN_xx_yy_zz": [20.8, 20.8, 11.6], "supercells": {"small": {"atoms": 72, "nearest_image_Å": 11.3}, "main": {"atoms": 120, "nearest_image_Å": 13, "matrix": [[-1, -2, 2], [2, 1, 2], [-2, 3, 0]], "k_point": [0.23, -0.23, -0.25]}, "large": {"atoms": 240, "nearest_image_Å": 17}}}, "run_times": ["search of many r²SCAN relaxations, four at a time, in the small cell, 7 runs (72 atoms): 539 to 1,363 s each on 16 vCPUs (AMD EPYC).", "r²SCAN relaxation, in the main cell, 19 runs: 53 to 180 s each on 8 vCPUs (AMD EPYC, Intel Xeon).", "HSE06 band edges, in the primitive cell (4 atoms): 7 s on 32 vCPUs (AMD EPYC).", "r²SCAN band edges, in the primitive cell, 2 runs (4 atoms): 6 to 8 s each on 32 vCPUs (AMD EPYC).", "HSE06 relaxation, in the main cell, 2 runs: 6 to 7 s each on one H100.", "r²SCAN relaxation, in the large cell, 2 runs: 5 to 6 s each on one H100."]}